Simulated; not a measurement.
{"formula": "MgHg2Te3", "space_group": "Cmc2_1", "property": "point defect", "of": {"defect": "Hg vacancy"}, "method": {"name": "r²SCAN+rVV10 supercell at one k-point, searched from several starting structures in PBEsol, corrected for its size, and set against HSE06's band edges", "program": "VASP 6.6.1, with our DFT code for the band edges and the permittivity, and pydefect 0.10.1 for the correction"}, "notes": ["Charges from +2 to −2 were calculated, in a supercell of 48 atoms whose images lie 11.0 Å apart. There, at one mean-value k-point, away from Γ, VASP relaxed 36 defect structures with PBEsol, and then, with r²SCAN+rVV10, the best at each charge that the defect held. A relaxation stops, often at its first step in the second functional, once it is predicted to gain under 4 meV more in the first or 8 meV in the second, and that gain is counted. One that runs out of steps may have up to 50 meV left. The size correction (after Kumagai and Oba) uses a static permittivity taken as 13.5 to 15.0 by axis. In our DFT code's perturbation theory with r²SCAN a polar vibration is too near zero in frequency to fix the permittivity, and that vibration is taken as real and very soft.", "The remaining notes are on the crystal's structure and ground state.", "Without spin–orbit coupling, a narrow gap in r²SCAN+rVV10 of a compound of Sb, Te, Hg or Tl can be too wide as well as too narrow.", "With spin–orbit coupling a gap in r²SCAN+rVV10 is usually too narrow, so it needn't be nearer the real one than the gap without."], "caution": "Some of these results are doubtful; see the notes after them.", "values": {"host_band_gap_eV": 1.12, "stable_charges": [2, 0, -2], "transition_levels": [{"charges": "+2/0", "above_valence_band_eV": 0.21, "below_conduction_band_eV": 0.92}, {"charges": "0/-2", "above_valence_band_eV": 0.32, "below_conduction_band_eV": 0.81}], "formation_energy_with_fermi_level_at_valence_band_top_eV": {"+2": 1.25, "+1": 1.93, "0": 1.66, "-1": 2.09, "-2": 2.29}, "formation_energy_with_fermi_level_in_mid_gap_eV": 1.17, "growth_for_these_energies": {"favours_the_defect": "most", "chemical_potentials_from_elements_at_0_K_eV": {"Hg": -0.23}, "in_equilibrium_with": ["the phases into which the crystal would decompose, in its place", "solid HgTe from the Materials Project", "solid MgTe from the Materials Project", "solid MgTe₂ from the Materials Project"]}, "opposite_growth": {"chemical_potentials_from_elements_at_0_K_eV": {"Hg": 0.0}, "in_equilibrium_with": ["the phases into which the crystal would decompose, in its place", "elemental Hg"], "adds_to_formation_energy_eV": 0.23}, "capture_of_a_carrier": {"charge_before": 1, "captures": "hole", "zero_phonon_line_eV": 0.68, "relaxation_energy_eV": 0.61, "mean_phonon_energy_meV": null, "huang_rhys_factor": null, "classical_barrier_to_nonradiative_capture_eV": null, "emission_peak_if_radiative_eV": null, "emission_width_at_300_K_eV": null}}, "structure": {"cell": {"a": 13.738, "b": 7.936, "c": 7.547}, "sites": [["Mg", "4a", 0, 0.1654, 0], ["Hg", "8b", 0.167, 0.3314, 0.4991], ["Te", "4a", 0, 0.1616, 0.3684], ["Te", "8b", 0.1642, 0.3326, 0.8743]], "relaxed_in": "r²SCAN+rVV10", "starting_structure": "a calculated one from the Open Quantum Materials Database"}, "ground_state": {"method": "r²SCAN+rVV10", "program": "our DFT code", "energy_above_hull_meV_per_atom": 18, "magnetic_order": "none"}, "notes_on_the_results": {"notes": ["Aligned by the mean electrostatic potential, HSE06's valence-band top lies 0.22 eV below r²SCAN+rVV10's, and its conduction-band bottom 0.17 eV above r²SCAN+rVV10's, whose gap is 0.74 eV with the supercell's settings. These values leave out spin–orbit coupling, which narrows the ground state's gap by 0.25 eV. Unless it is said below, a deep level stays put while those edges move, so its depth changes by that edge's shift.", "The level (+2/0) takes more than one electron at once (negative U), and there the charge +1 lies 0.47 eV higher. The level (0/−2) takes more than one electron at once (negative U), and there the charge −1 lies 0.12 eV higher.", "At a charge of −2, its 4 nearest Te (at first 2.83 Å away) move about 0.35 Å inwards. At a charge of 0, one Te atom nearby moves 1.2 Å towards the site, and then has 1 Te at 2.82 Å, 1 Hg at 2.83 Å and 1 Mg at 2.90 Å, while one other Te atom moves 0.7 Å towards the site. At a charge of +2, one Te atom nearby moves 2.6 Å, and then has 2 Te at 2.78 to 2.81 Å and 1 Mg at 3.24 Å.", "These energies put the crystal 18 meV per atom above its competing phases of other formulas, which is within the functional's error, so it is taken as level with them, which narrows the chemical potentials' range or fixes them.", "At a charge of +1 the defect can capture a hole from the valence-band top, which frees 0.68 eV. The atoms then rearrange, by 33.0 amu^½ Å in mass-weighted distance, and give 0.61 eV to phonons, so the emission peaks at 0.07 eV. An atom moves by 1.5 Å or more, so that distance is too long if a like site lies nearer. By the forces that set off that motion, the phonons' mean energy is 3 meV, and so the Huang–Rhys factor is 234. That makes the band 0.09 eV wide at half its height in the cold, and 0.42 eV at 300 K. The two states' parabolas cross 0.00 eV up, which is the classical barrier to capture without light. Any error in HSE06's gap passes into these energies. This capture is at the level (+2/+1), 0.68 eV above the valence-band top and 0.44 eV below the conduction-band bottom. That isn't among the levels above, since the state at a charge of +1 misses being stable by 0.47 eV where it comes nearest. In that state, with one unpaired electron, its 4 nearest Te (at first 2.83 Å away) move by 0.3 to 0.7 Å inwards, and two Te have formed a bond of 2.81 Å. One pair of parabolas doesn't describe so long a move, so the phonons' energy, the Huang–Rhys factor and the barrier can't be trusted. By these energies so much of what the capture frees goes to phonons that it would hardly give light, so its peak and width are only for information. In our tests in GaN, this method's emission peaks were 0.15 to 0.9 eV too low.", "At a charge of 0 at least one starting structure didn't settle, or rearranged the whole cell, and is left out. At a charge of 0 or above, the vacancy's holes can bond the anions around it in many ways. So further starting structures brought those anions together, or moved one towards the empty site. The most promising new structures, if any, were also relaxed in r²SCAN+rVV10, and count where it finds them clearly lower. A still lower one isn't ruled out. That near the valence-band top, and at so high a charge, (+2/0) may not lie in the gap at all, given the error of the correction for the cell's size.", "The level (+2/0) lies inside r²SCAN's own valence band, and would leave the gap if it moved with that edge to HSE06's. Only the nearest neighbours are listed, so longer bonds may be left out.", "Another form of this crystal is 4 meV per atom lower, so this one may be unstable to a distortion that this supercell can't hold."], "on_the_method": {"known_error": "This sort of defect wasn't checked systematically, but donors' levels deeper than 0.1 eV were 0.4 eV from measured ones on average, and anion vacancies' 0.6 eV; formation energies were 0.5 eV off for Schottky and Frenkel pairs, nearly all in halides, and a like calculation of neutral oxygen vacancies was 0.8 eV off."}}, "run_times": {"this_property": ["Our DFT code, r²SCAN single point, 2 runs (12 atoms): 13 s (3×3×3 k-mesh) and 30 s (90 k-points) on 4 vCPUs (AMD EPYC).", "Our DFT code, r²SCAN single point with band energies (12 atoms, 60 k-points, bands at 70 k-points): 19 s on 16 vCPUs (AMD EPYC).", "Our DFT code, r²SCAN single point with band energies (12 atoms, 60 k-points, bands at 4 k-points): 24 s on 4 vCPUs (AMD EPYC).", "Our DFT code, HSE06 single point (12 atoms, 36 k-points): 2.3 min on 16 vCPUs (Intel Xeon).", "Our DFT code, r²SCAN single point with band energies (12 atoms, 60 k-points, bands at 4 k-points): 23 s on 4 vCPUs (Intel Xeon).", "Our DFT code, r²SCAN DFPT Γ-point phonons, permittivity and Born charges with their ground state (12 atoms, 90 k-points, further k-points of its own for the field's response): 5.7 min on 16 vCPUs (Intel Xeon).", "pydefect, finite-size charge corrections, 32 runs: 2 s each on 4 vCPUs, summing to 64 s.", "Its runs, timed or not, include those on the perfect crystal, and any on an element, but not those behind its hull of competing phases."]}}